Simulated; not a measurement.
{"formula": "Zr6CuSe2", "space_group": "P-62m", "property": "plasma frequency and Fermi velocity", "method": {"name": "r²SCAN", "program": "The DFT code and BoltzTraP2 26.3.1", "known_error": "In our tests on 28 metals, its plasma frequencies missed the measured ones by 13% in the median and were mostly too high, most of all in the magnets Fe and FeSn, at 1.7 and 2.6 times the measured."}, "notes": ["BoltzTraP2 interpolated the bands from 120 irreducible k-points. The sums over the Fermi surface are at 300 K, without spin–orbit coupling. The plasma frequency is Drude's, unscreened. All electrons are taken to have one mean free path λ, which isn't calculated. Correlations that make electrons heavier are left out."], "caution": "The crystal's structure or ground state is in some doubt; see the notes after the results.", "values": {"plasma_frequency_eV": 2.27, "rms_fermi_velocity_1e5_m_per_s": 3.01, "resistivity_times_mean_free_path_1e-16_ohm_m2": 31.4, "lowest_plasma_frequency_eV": 1.52, "highest_plasma_frequency_eV": 3.28, "resistivity_times_mean_free_path_along_best_axis_1e-16_ohm_m2": 16.1, "resistivity_times_mean_free_path_along_worst_axis_1e-16_ohm_m2": 60.1}, "structure": {"cell": {"a": 7.417, "c": 3.72}, "sites": [["Zr", "3f", 0.4157, 0, 0], ["Zr", "3g", 0.7517, 0, 0.5], ["Cu", "1a", 0, 0, 0], ["Se", "2d", "1/3", "2/3", 0.5]], "relaxed_in": "r²SCAN", "starting_structure": "a calculated one from the Alexandria database"}, "ground_state": {"method": "r²SCAN", "program": "dft", "energy_above_hull_meV_per_atom": 23, "magnetic_order": "none"}, "notes_on_the_results": {"notes": ["The plasma frequency is 1.52 eV in the ab plane and 3.28 along c, with a root mean square of 2.27. On their own k-mesh, these sums have 0.43 states per eV and atom at the Fermi level.", "The resistivity times λ is 60.1 × 10⁻¹⁶ Ω m² in the ab plane and 16.1 along c, with a harmonic mean of 31.4.", "The remaining notes are on the crystal's structure and ground state.", "The crystal lies 23 meV per atom above another structure of this formula, one built by analogy with a form of Zr₆FeSe₂, in space group Pnnm."]}, "run_times": {"this_property": ["r²SCAN single point with band energies, 2 runs (9 atoms, 297 k-points): 24 s (bands at 120 k-points) and 26 s (bands at 56 k-points) on 4 vCPUs (AMD EPYC).", "r²SCAN single point with band energies (9 atoms, 297 k-points, bands at 320 k-points): 35 s on 16 vCPUs (Intel Xeon).", "BoltzTraP2, band interpolation and Boltzmann transport, 2 runs (9 atoms, 8 bands): 4 s (56 irreducible k-points) and 4 s (120 irreducible k-points) on 4 vCPUs (Intel Xeon).", "Together these used 13 vCPU-minutes."]}}